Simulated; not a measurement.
{"formula": "Sb4Te3", "space_group": "R-3m", "property": "lattice thermal conductivity", "of": {"temperature_K": 300}, "method": {"name": "the phonons' Boltzmann equation with three-phonon, four-phonon and isotope scattering but none by electrons, and wave-like tunnelling between branches, on forces from r²SCAN+rVV10", "program": "The DFT code, phono3py 4.13 and FourPhonon 1.3, with our own scripts for the force constants", "known_error": "In our test of r²SCAN+rVV10 near 300 K on 14 crystals of layers or chains, and none of molecules, it was typically a factor of 1.4 from the measured value, and mostly too high. None of those was a metal or a magnet, or held hydrogen."}, "notes": ["The conductivity is a mean over directions, for the perfect lattice as it is at 0 K, whether or not that survives to this temperature.", "The force constants were fitted to the forces in 86 randomly displaced supercells, without the long-range forces of Born charges, which need a gap.", "The strongest bonds set the cubic forces' share, which says little of a loosely held atom.", "The carriers' medians are weighted by the heat that each mode carries, and that of the free path needn't be the product of the other two. These medians follow whichever modes still carry the heat, so more scattering can raise them.", "Branches are counted from the lowest at each wavevector.", "The phonons' mesh has 729 wavevectors, and a listed mode's share of the heat is that of all its equivalent wavevectors together. The modes nearest Γ also stand for the longer waves that the mesh misses, so their shares, and those of the lowest frequencies, depend on the mesh.", "Tunnelling between branches is in the conductivity, and is left out of the shares of the heat and of the medians. Tunnelling isn't calculated again for any figure in grains, with one isotope or without four-phonon scattering.", "The grains' walls are taken to scatter every phonon.", "The heat capacity and the diffusivity too are the vibrations' alone.", "The supercells' electrons are smeared by 0.2 eV, which weakens any anomaly that comes from the Fermi surface.", "Wavevectors q are in the reciprocal axes of the conventional cell.", "The values leave out spin–orbit coupling."], "caution": "Some of these results are doubtful; see the notes after them.", "values": {"conductivity_W_per_m_K": 1.5, "conductivity_by_axis_W_per_m_K": {"a": 2.0, "b": 2.0, "c": null}, "isotopically_pure_conductivity_W_per_m_K": 1.5, "conductivity_in_100_nm_grains_W_per_m_K": 1.3, "lattice_thermal_diffusivity_mm2_per_s": 1.2, "isochoric_heat_capacity_MJ_per_m3_K": 1.26, "heat_carriers": {"median_free_path_nm": 9.8, "median_speed_km_per_s": 1.3, "median_lifetime_ps": 8.1, "percent_of_heat_capacity_that_carries_half_the_heat": 4.9}, "frequency_below_which_heat_is_carried_cm-1": {"50%": 39, "90%": 109}, "percent_of_heat_by_frequency_cm-1": {"0 to 20": 19, "20 to 40": 31, "40 to 60": 23, "60 to 80": 12, "80 to 100": 3, "100 to 120": 4, "120 to 140": 3, "over 140": 5}, "percent_of_heat_by_branch": {"1": 12, "2": 12, "3": 9, "4": 6, "5": 5, "6": 7, "7 to 42": 50}, "modes_that_carry_the_most_heat": [{"branch": 3, "at": "q = (0, 0, 1/3)", "equivalent_wavevectors": 2, "frequency_cm-1": 3, "speed_km_per_s": 2.3, "lifetime_ps": 870, "percent_of_heat": 1.4}, {"branch": 2, "at": "q = (0, 1/9, 1/3)", "equivalent_wavevectors": 6, "frequency_cm-1": 17, "speed_km_per_s": 2.0, "lifetime_ps": 23, "percent_of_heat": 1.3}, {"branch": 2, "at": "q = (0, 1/9, 2/3)", "equivalent_wavevectors": 6, "frequency_cm-1": 16, "speed_km_per_s": 1.9, "lifetime_ps": 25, "percent_of_heat": 1.2}, {"branch": 2, "at": "q = (1/9, 0, 0)", "equivalent_wavevectors": 6, "frequency_cm-1": 18, "speed_km_per_s": 2.0, "lifetime_ps": 19, "percent_of_heat": 1.1}, {"branch": 2, "at": "q = (0, 1/9, 1)", "equivalent_wavevectors": 6, "frequency_cm-1": 15, "speed_km_per_s": 1.7, "lifetime_ps": 29, "percent_of_heat": 1.0}, {"branch": 7, "at": "q = (1/9, 0, 2/3)", "equivalent_wavevectors": 6, "frequency_cm-1": 31, "speed_km_per_s": 2.3, "lifetime_ps": 13, "percent_of_heat": 0.9}, {"branch": 4, "at": "q = (1/9, 0, 1/3)", "equivalent_wavevectors": 6, "frequency_cm-1": 19, "speed_km_per_s": 1.9, "lifetime_ps": 16, "percent_of_heat": 0.9}, {"branch": 9, "at": "q = (0, 1/9, 2/3)", "equivalent_wavevectors": 6, "frequency_cm-1": 37, "speed_km_per_s": 2.2, "lifetime_ps": 12, "percent_of_heat": 0.8}], "heat_capacity_weighted_anharmonic_linewidth_percent_of_frequency": 2.5, "cubic_forces_at_classical_thermal_displacements_percent_of_harmonic": 21, "four_phonon_percent_of_heat_carrying_phonons_scattering": 12, "tunnelling_percent_of_conductivity": 15}, "structure": {"cell": {"a": 4.302, "c": 84.315}, "sites": [["Sb", "6c", 0, 0, 0.0319], ["Sb", "6c", 0, 0, 0.2507], ["Sb", "6c", 0, 0, 0.3195], ["Sb", "6c", 0, 0, 0.4626], ["Te", "6c", 0, 0, 0.1058], ["Te", "6c", 0, 0, 0.1841], ["Te", "6c", 0, 0, 0.3958]], "relaxed_in": "r²SCAN+rVV10", "starting_structure": "a measured one from the Crystallography Open Database"}, "ground_state": {"method": "r²SCAN+rVV10", "program": "dft", "energy_above_hull_meV_per_atom": 2, "magnetic_order": "none"}, "notes_on_the_results": {"notes": ["The lowest value by direction isn't settled, since much of it is tunnelling between modes, which this method overestimates across weakly bound layers or chains. So only the highest counts as a value.", "In r²SCAN+rVV10 the crystal has no gap, or one of under 0.1 eV. Heat that electrons carry, which is most of a good metal's, is left out, and so is their scattering of phonons. In our test, InAs, InSb and black phosphorus, whose calculated gaps are under 0.1 eV, came within 13% of their measured conductivities. Cu, TiC and θ-TaN came within 15% of the lattice's part in published calculations that have that scattering, but W was 4 times as high. Al was about 2 to 3.5 times as high as published even without it. TiN, HfN, TaC and NbC, which were checked for their high values, were 4 to 9 times as high as published lattice parts.", "The conductivity would be 14% higher without four-phonon scattering, and 5% lower in the relaxation-time approximation.", "Our own correction for the longest sound waves, which phono3py's mesh samples poorly, has taken 9% off the conductivity.", "A separate calculation of its harmonic spectrum, by frozen waves, found no imaginary mode at its own wavevectors.", "The remaining notes are on the crystal's structure and ground state.", "The ground state's bands, in r²SCAN+rVV10, touch or overlap only slightly, and that functional can close a real gap."]}, "run_times": {"this_property": ["Drawing of randomly displaced supercells: 1 s on 4 vCPUs (AMD EPYC).", "r²SCAN+rVV10 single point, 90 runs: from 20 s (42 atoms, 18 k-points) to 90 s (70 atoms, 32 k-points) on 16 vCPUs (AMD EPYC), summing to 68 min.", "phono3py and FourPhonon, phonon Boltzmann transport with three-phonon scattering and randomly sampled four-phonon processes, after a fit of force constants to given forces (14 atoms, 729 three-phonon q-points): 7.3 min on 16 vCPUs (AMD EPYC).", "Together these used 20 vCPU-hours."]}}